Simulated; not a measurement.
{"material": "amorphous SiO₂/largely crystalline HfO₂ with an oxide layer of 75% Lu and 25% P", "family": "dipole layers between amorphous silica and largely crystalline hafnia", "design": {"dopant": "Lu", "codopant": "P", "share": 25}, "added_cations_1e14_per_cm2": {"Lu": 5.44, "P": 1.81}, "method": "Learned potentials made this structure. NEP89 quenched the two films, and PET-MAD relaxed them, and then, with every mass set to 25 u, melted the middle of the stack at 5000 K, held it at 3200 K for 4.5 ps, cooled it to 1400 K in 9 ps and then to 100 K, and relaxed it. r²SCAN at 500 eV (PAW, Γ point, dipole correction) then relaxed it for up to 12 steps, towards 0.12 eV/Å. Atoms tagged 0 stayed where the potentials put them, and those tagged 2 moved as one body. The undoped stacks' and crystalline oxides' values were calculated beforehand in the DFT code, with the same PAW files. A threshold shift is the vacuum step of a blank, which is the same stack with a layer of HfO₂, less this stack's. In trials with P alone, no chain of bonds joined the silica to the hafnia in 3 of 16 cells. The shift of such a cell is that of two separate faces with the oxide between them, and not of a bonded gate stack.", "check_against_measurements": "This method missed its check: for six elements, differences between mean shifts were 0.32 V off, where 0.25 was allowed and predicting no change gives 0.44. That supports a large change's direction, and not its size. The other quantities are unchecked. No measured shift was compared for Lu. No measured shift was compared for P.", "limits": "There is no silicon channel, gate metal or fixed charge, and the layer was put at the interface by hand. The potentials have no explicit long-range electrostatics. PET-MAD's energies favour large dipoles more than r²SCAN's do, so it probably exaggerates differences between layers. The slab's free faces can set its gap. The melt's height is fixed by an assumed volume for each oxide, which the added thickness mostly repeats.", "note": "This is one small glass. Its step scatters from glass to glass by 0.6 to 1.2 V, depending on the layer, so only the mean of many is a prediction. A state's shares are as the DFT code divides it among the atoms, and another division would give other shares.", "zero_of_the_shifts": "The blank only adds HfO₂ to HfO₂, which should shift nothing, yet its vacuum step lies 0.26 ± 0.05 V from that of the stack with no layer, for an unknown cause. So the zero of these shifts is unsure by about that much, and those from the blank were mostly more negative than the measured ones.", "threshold_shift_of_all_cells_V": {"mean": -0.301, "standard_error": 0.088, "cells": 125, "mean_from_the_stack_with_no_layer": -0.046}, "r2SCAN": {"vacuum_step_hafnia_less_silica_eV": -0.131, "slab_gap_eV": 3.703, "highest_filled_state_shares": {"O": 0.96, "Si": 0.0, "Hf": 0.04, "Lu": 0.0, "P": 0.0}, "lowest_empty_state_shares": {"O": 0.66, "Si": 0.09, "Hf": 0.19, "Lu": 0.06, "P": 0.0}, "threshold_shift_V": -1.462, "largest_force_left_eV_per_angstrom": 0.118, "dopants": {"Lu": {"effective_coordination_number": 5.38, "oxygen_bond_angstrom": 2.194, "share_of_its_oxygens_on_Si": 0.12, "share_of_its_oxygens_on_Hf": 0.81}, "P": {"effective_coordination_number": 3.96, "oxygen_bond_angstrom": 1.54, "share_of_its_oxygens_on_Si": 0.12, "share_of_its_oxygens_on_Hf": 0.5}}, "Si_O_Si_bridges": 44, "oxygens_on_one_Si": 8, "O_O_bonds": 0}, "structure_from_the_learned_potentials": {"cell_angstrom": [10.5, 10.5, 29.0], "elements": "O O O Si O Si O Si O O O Si Si O Si O Si O O Si O O O Si Si O O O Si Si O Si O Si O Si O Si O Si O O Si O Si O O O O Si O O O O O O O O O O Si O Si O Si O O O O O Si O O O O O Hf O Hf Hf Hf Hf O O O O Hf O O Hf O O Hf O O Hf O O Hf O O O Hf O O O O Hf O Hf Hf O O O Hf O Hf O Hf O Hf O O Hf O O O O O O O O O O Hf Hf O Hf O Hf O O Hf O O O O Lu O Lu O P O O Lu Lu P O O Lu O Lu O O O O", "tags": "0001011001011100000101101101110001101010100110110100101011000011010100011111211122112121222222122211211121212212221112121112222121121121221221121111111111111111111111", "positions_angstrom": [[5.747, 2.725, 7.463], [1.735, 3.892, 5.494], [0.318, 4.396, 7.641], [6.294, 3.05, 8.973], [6.294, 5.914, 7.323], [5.776, 10.372, 13.873], [1.501, 3.618, 9.939], [0.259, 4.372, 6.014], [9.318, 0.576, 5.233], [5.073, 4.893, 12.61], [5.131, 6.697, 5.227], [9.618, 8.47, 11.065], [0.643, 4.806, 9.21], [10.094, 9.821, 11.886], [8.843, 1.992, 5.893], [10.344, 5.91, 5.61], [7.461, 5.685, 8.425], [9.013, 8.357, 5.873], [1.593, 8.544, 7.597], [6.705, 8.045, 10.337], [6.5, 4.325, 5.272], [5.668, 8.962, 9.5], [6.285, 2.817, 12.232], [5.953, 2.95, 5.874], [1.55, 7.847, 9.076], [7.176, 10.277, 14.671], [3.918, 0.04, 8.46], [9.878, 4.987, 10.31], [9.144, 5.418, 11.719], [4.211, 8.95, 8.803], [9.634, 3.344, 5.403], [9.035, 6.769, 6.075], [1.346, 0.962, 8.265], [1.64, 3.155, 11.523], [4.881, 1.173, 14.51], [6.416, 5.857, 5.694], [0.247, 8.32, 9.913], [2.049, 9.017, 6.114], [8.417, 1.343, 11.911], [10.226, 0.905, 8.296], [7.081, 6.638, 9.633], [4.352, 7.884, 7.566], [3.193, 3.701, 6.222], [1.457, 6.219, 9.08], [6.129, 4.334, 11.516], [0.735, 9.336, 5.257], [2.976, 8.358, 9.724], [5.992, 7.644, 11.694], [9.304, 1.963, 7.462], [6.881, 1.436, 11.495], [8.743, 6.346, 7.647], [9.842, 10.011, 7.569], [1.578, 4.482, 12.427], [4.4, 3.028, 5.309], [8.127, 8.829, 10.513], [3.531, 5.275, 6.704], [5.45, 3.982, 10.069], [5.992, 0.315, 12.266], [7.236, 1.981, 5.558], [2.794, 10.474, 6.222], [9.833, 9.723, 5.969], [7.792, 6.409, 5.119], [9.895, 0.889, 11.41], [0.517, 1.971, 11.844], [3.943, 6.858, 6.33], [9.76, 0.929, 9.81], [7.516, 4.09, 8.742], [9.463, 7.027, 11.888], [2.828, 7.73, 5.516], [3.059, 2.506, 7.345], [2.815, 0.906, 7.574], [6.659, 1.722, 9.888], [3.775, 7.996, 18.109], [5.641, 8.188, 20.121], [2.012, 2.848, 20.013], [7.607, 3.321, 17.982], [0.426, 5.706, 23.45], [7.609, 8.264, 18.195], [5.352, 6.97, 13.411], [4.284, 1.152, 16.831], [2.176, 8.37, 22.346], [7.424, 5.707, 23.45], [6.26, 1.112, 17.264], [6.826, 6.894, 14.559], [7.426, 6.959, 21.867], [2.904, 10.208, 16.491], [9.175, 8.37, 22.348], [7.356, 10.398, 19.49], [7.423, 4.235, 22.063], [5.672, 3.119, 22.352], [0.424, 9.485, 22.063], [9.173, 4.559, 23.878], [7.426, 0.454, 23.456], [7.423, 1.708, 21.875], [0.356, 4.306, 15.146], [0.425, 0.453, 23.457], [5.679, 9.807, 23.878], [2.175, 4.557, 23.88], [5.788, 9.459, 18.545], [4.23, 0.232, 18.693], [7.427, 9.488, 22.059], [2.237, 5.534, 19.918], [7.465, 1.895, 19.559], [5.768, 5.692, 20.002], [5.67, 1.751, 23.829], [4.005, 5.246, 18.152], [2.173, 6.999, 23.818], [3.895, 6.74, 19.721], [5.674, 7.002, 23.82], [3.923, 5.706, 23.448], [9.201, 9.696, 18.596], [3.921, 4.233, 22.06], [9.173, 9.805, 23.881], [9.176, 1.749, 23.829], [0.23, 1.981, 19.618], [9.174, 5.686, 19.4], [2.232, 4.101, 18.47], [2.172, 1.747, 23.831], [4.328, 2.81, 13.318], [5.672, 4.561, 23.874], [7.518, 6.871, 19.68], [4.884, 9.017, 13.965], [5.65, 8.956, 16.607], [2.172, 3.116, 22.355], [0.424, 6.958, 21.865], [3.925, 6.959, 21.865], [2.177, 9.804, 23.876], [8.995, 9.791, 16.598], [9.177, 7.0, 23.822], [5.825, 2.983, 19.981], [7.154, 5.754, 17.863], [0.424, 1.706, 21.873], [3.386, 3.665, 14.678], [9.088, 1.241, 18.288], [9.173, 3.118, 22.354], [5.784, 4.387, 18.528], [3.922, 1.708, 21.873], [5.677, 8.37, 22.346], [9.078, 2.848, 20.307], [3.927, 0.454, 23.456], [3.929, 9.486, 22.062], [0.551, 0.033, 19.271], [9.015, 4.753, 17.59], [0.425, 4.233, 22.063], [9.189, 2.434, 14.594], [9.202, 8.229, 20.19], [3.081, 2.436, 11.882], [2.389, 9.628, 18.646], [9.502, 6.82, 16.497], [7.59, 8.223, 15.978], [0.25, 3.444, 18.133], [9.476, 3.935, 14.596], [8.451, 4.55, 15.566], [1.444, 7.31, 15.7], [2.076, 5.236, 14.289], [3.711, 8.299, 15.904], [0.474, 7.087, 16.838], [3.508, 2.782, 17.52], [2.267, 8.161, 20.222], [8.14, 1.17, 16.131], [7.561, 5.04, 11.546], [0.501, 6.822, 19.796], [9.406, 4.596, 13.139], [3.669, 6.674, 14.44], [0.521, 8.239, 17.912], [0.899, 5.818, 17.644]]}, "structure_after_r2SCAN": {"cell_angstrom": [10.5, 10.5, 29.0], "elements": "O O O Si O Si O Si O O O Si Si O Si O Si O O Si O O O Si Si O O O Si Si O Si O Si O Si O Si O Si O O Si O Si O O O O Si O O O O O O O O O O Si O Si O Si O O O O O Si O O O O O Hf O Hf Hf Hf Hf O O O O Hf O O Hf O O Hf O O Hf O O Hf O O O Hf O O O O Hf O Hf Hf O O O Hf O Hf O Hf O Hf O O Hf O O O O O O O O O O Hf Hf O Hf O Hf O O Hf O O O O Lu O Lu O P O O Lu Lu P O O Lu O Lu O O O O", "tags": "0001011001011100000101101101110001101010100110110100101011000011010100011111211122112121222222122211211121212212221112121112222121121121221221121111111111111111111111", "positions_angstrom": [[5.747, 2.725, 7.463], [1.735, 3.892, 5.494], [0.318, 4.396, 7.641], [6.256, 3.104, 8.956], [6.294, 5.914, 7.323], [5.533, 10.553, 13.674], [1.395, 3.638, 9.891], [0.259, 4.372, 6.014], [9.318, 0.576, 5.233], [4.982, 5.052, 12.471], [5.131, 6.697, 5.227], [9.627, 8.564, 11.035], [0.603, 4.866, 9.183], [10.036, 9.901, 11.905], [8.843, 1.992, 5.893], [10.344, 5.91, 5.61], [7.461, 5.685, 8.425], [9.013, 8.357, 5.873], [1.593, 8.544, 7.597], [6.748, 8.127, 10.252], [6.5, 4.325, 5.272], [5.728, 9.026, 9.386], [6.236, 2.951, 12.172], [5.953, 2.95, 5.874], [1.581, 7.876, 9.087], [6.934, 10.458, 14.45], [3.918, 0.04, 8.46], [9.805, 5.114, 10.206], [9.092, 5.534, 11.623], [4.238, 8.965, 8.785], [9.634, 3.344, 5.403], [9.035, 6.769, 6.075], [1.346, 0.962, 8.265], [1.549, 3.219, 11.472], [4.69, 1.378, 14.295], [6.416, 5.857, 5.694], [0.323, 8.402, 9.954], [2.049, 9.017, 6.114], [8.329, 1.408, 11.855], [10.226, 0.905, 8.296], [7.082, 6.691, 9.586], [4.352, 7.884, 7.566], [3.193, 3.701, 6.222], [1.458, 6.254, 9.069], [6.083, 4.46, 11.447], [0.735, 9.336, 5.257], [3.019, 8.36, 9.719], [6.027, 7.788, 11.612], [9.304, 1.963, 7.462], [6.799, 1.548, 11.441], [8.743, 6.346, 7.647], [9.842, 10.011, 7.569], [1.537, 4.59, 12.31], [4.4, 3.028, 5.309], [8.175, 8.901, 10.383], [3.531, 5.275, 6.704], [5.407, 4.08, 9.998], [5.82, 0.449, 12.084], [7.236, 1.981, 5.558], [2.794, 10.474, 6.222], [9.833, 9.723, 5.969], [7.792, 6.409, 5.119], [9.824, 0.961, 11.411], [0.419, 2.067, 11.852], [3.943, 6.858, 6.33], [9.76, 0.947, 9.805], [7.516, 4.09, 8.742], [9.434, 7.128, 11.846], [2.828, 7.73, 5.516], [3.059, 2.506, 7.345], [2.815, 0.906, 7.574], [6.604, 1.785, 9.84], [3.342, 8.324, 17.75], [5.249, 8.539, 19.774], [1.634, 3.184, 19.702], [7.172, 3.606, 17.619], [0.03, 6.075, 23.11], [7.241, 8.589, 17.898], [5.143, 7.16, 13.249], [3.948, 1.504, 16.578], [1.781, 8.739, 22.005], [7.029, 6.076, 23.11], [5.916, 1.316, 16.989], [6.558, 7.035, 14.428], [7.031, 7.328, 21.526], [2.57, 10.588, 16.148], [8.779, 8.739, 22.008], [6.996, 10.732, 19.206], [7.028, 4.604, 21.722], [5.277, 3.488, 22.012], [0.029, 9.854, 21.722], [8.778, 4.928, 23.537], [7.031, 0.823, 23.116], [7.027, 2.077, 21.534], [0.261, 4.368, 15.004], [0.03, 0.822, 23.116], [5.284, 10.176, 23.537], [1.78, 4.926, 23.54], [5.448, 9.815, 18.213], [3.849, 0.549, 18.382], [7.032, 9.857, 21.719], [1.855, 5.863, 19.607], [7.067, 2.237, 19.266], [5.353, 6.033, 19.641], [5.274, 2.12, 23.488], [3.587, 5.651, 17.804], [1.778, 7.368, 23.478], [3.503, 7.103, 19.381], [5.279, 7.371, 23.48], [3.528, 6.075, 23.108], [8.833, 10.026, 18.339], [3.526, 4.602, 21.72], [8.777, 10.174, 23.54], [8.781, 2.118, 23.488], [-0.153, 2.321, 19.324], [8.788, 6.02, 19.102], [1.865, 4.446, 18.184], [1.777, 2.116, 23.491], [4.203, 3.04, 13.173], [5.277, 4.93, 23.534], [7.109, 7.181, 19.363], [4.622, 9.215, 13.695], [5.294, 9.211, 16.301], [1.777, 3.485, 22.015], [0.029, 7.327, 21.525], [3.53, 7.328, 21.524], [1.782, 10.173, 23.535], [8.693, 10.092, 16.35], [8.782, 7.369, 23.482], [5.442, 3.347, 19.655], [6.78, 6.054, 17.544], [0.029, 2.075, 21.533], [3.29, 3.871, 14.565], [8.705, 1.58, 18.005], [8.777, 3.487, 22.014], [5.334, 4.705, 18.17], [3.526, 2.076, 21.533], [5.282, 8.739, 22.006], [8.685, 3.228, 19.958], [3.532, 0.823, 23.115], [3.534, 9.855, 21.721], [0.179, 0.373, 18.951], [8.602, 5.026, 17.346], [0.029, 4.602, 21.723], [9.077, 2.542, 14.4], [8.83, 8.564, 19.865], [2.991, 2.504, 11.77], [1.992, 9.961, 18.287], [9.146, 7.116, 16.153], [7.286, 8.524, 15.717], [-0.115, 3.755, 17.836], [9.397, 4.026, 14.431], [8.312, 4.687, 15.284], [1.095, 7.557, 15.354], [1.915, 5.424, 14.176], [3.35, 8.633, 15.596], [0.117, 7.373, 16.502], [3.348, 3.191, 17.347], [1.873, 8.516, 19.877], [7.846, 1.455, 15.921], [7.509, 5.158, 11.482], [0.122, 7.154, 19.463], [9.409, 4.663, 12.967], [3.438, 6.894, 14.244], [0.178, 8.545, 17.548], [0.529, 6.115, 17.32]]}, "run_times": ["melt and quench of 2 cells with the learned potential PET-MAD, 64 runs (166 atoms): 4,031 to 7,036 s each on 4 vCPUs (AMD EPYC).", "r²SCAN relaxation, 126 runs (166 atoms): 109 to 1,159 s each on 16 vCPUs (AMD EPYC, Intel Xeon).", "HSE06 single point, 4 runs (166 atoms): 487 to 1,197 s each on 16 vCPUs (AMD EPYC, Intel Xeon)."]}